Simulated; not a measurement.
{"formula": "CuAuAl2S4", "space_group": "I-42m", "property": "orbital make-up of the electronic states", "method": {"name": "r²SCAN, with Löwdin's projections of the states", "program": "our DFT code", "known_error": "In our tests on 61 crystals, our DFT code and VASP agreed within 0.05 eV on a centre and 1 point on a share nine times in ten, but another choice of orbitals often changes a share by 10 to 60% of itself, and typically moves a centre by 0.1 eV, or by 0.3 for an early metal's d and 0.7 for a metal's p."}, "notes": ["Our DFT code projects the states on free atoms' orbitals, made orthogonal by Löwdin's method, and our own script averages over energy, so counts and shares are approximate.", "A shell's centre is the mean energy of the middle 80% of its filled states, over all its element's atoms, and its marks are the means around their 10% and 90% points. Its count includes its share of the bonds, so a formally empty shell has one too.", "Energies are from the valence-band top, and states are counted down to −12 eV, or −17 for Al 3p and S 3p. A shell may have gaps between its marks, so its centre is a mean and needn't be a level. Weight in a distant band can pull a mark far out, and the centre too.", "The shares of the highest filled and the lowest empty state are means over any states that are degenerate with them. Those within 0.3 eV can differ, since a flatter band nearby can outweigh that state.", "These states are calculated without spin–orbit coupling, which would split Au 5d.", "The remaining notes are on the crystal's structure and ground state.", "r²SCAN puts Cu's and Ag's filled d levels too high, so such a compound's gap is typically 0.6 to 1.1 eV too narrow, and can close."], "caution": "Some of these results are doubtful; see the notes after them.", "values": {"filled_shells": {"Cu 3d": {"electrons_per_atom": 9.8, "centre_eV": -1.61, "lower_mark_eV": -3.7, "upper_mark_eV": -0.5}, "Au 5d": {"electrons_per_atom": 9.7, "centre_eV": -3.4, "lower_mark_eV": -5.4, "upper_mark_eV": -1.3}, "Al 3p": {"electrons_per_atom": 1.6, "centre_eV": null, "lower_mark_eV": null, "upper_mark_eV": -2.4}, "S 3p": {"electrons_per_atom": 4.8, "centre_eV": -4.35, "lower_mark_eV": -6.6, "upper_mark_eV": -1.1}}, "shares_within_0.3_eV_of_the_valence_band_top_percent": {"S 3p": 46, "Cu 3d": 36, "Au 5d": 13, "Al 3p": 2, "the rest": 3}, "shares_within_0.3_eV_of_the_conduction_band_bottom_percent": {"S 3p": 8, "Cu 3d": 1, "Al 3p": 1, "the rest": 91}, "shares_of_the_highest_filled_state_percent": {"S 3p": 51, "Cu 3d": 33, "Au 5d": 13, "Al 3p": 1, "the rest": 2}, "shares_of_the_lowest_empty_state_percent": {"S 3p": 3, "the rest": 97}}, "structure": {"cell": {"a": 5.324, "c": 11.023}, "sites": [["Cu", "2a", 0, 0, 0], ["Au", "2b", 0, 0, 0.5], ["Al", "4d", 0, 0.5, 0.25], ["S", "8i", 0.234, 0.234, 0.1338]], "relaxed_in": "r²SCAN", "starting_structure": "a calculated one from the Alexandria database"}, "ground_state": {"method": "r²SCAN", "program": "our DFT code", "energy_above_hull_meV_per_atom": 99, "magnetic_order": "none"}, "notes_on_the_results": {"notes": ["Part of Al 3p lies far down, among the s bands, which pull its lower mark down to −14.3 eV, and can pull its centre too, which comes out at −7.61 eV, so neither is given as a value.", "The rest of the states lies in shells that aren't named, such as most elements' outer s, or in no orbital, as between the atoms. At the conduction-band bottom it is so large that the named shells are a poor description. Most metals' empty p shells aren't projected on, so their neighbours' counts and shares take in part of that weight."]}, "run_times": {"this_property": ["Our DFT code, r²SCAN single point with density of states (8 atoms, 6×6×6 k-mesh, 12×12×12 k-mesh for the density of states): 14 s on 16 vCPUs (AMD EPYC)."]}}